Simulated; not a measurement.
{"formula": "Yb(CH3ON)2(HCO2)3", "space_group": "C2", "property": "magnetic ground state among collinear orders", "method": {"name": "r²SCAN", "program": "dft", "known_error": "On compounds of Ce, Yb and the actinides in our tests, it told rightly whether a magnet has a net moment or is an antiferromagnet in 29 of 41, and gave moments to 30 of 43 that have no magnetic order. Its competing phases and elements may have used any of our builds. Put on one zero, their energies agreed within 0.13 meV per atom in nine of ten, but about one magnetic run in fifty ended in another state."}, "notes": ["The moments are spins alone, and a site's is that within a sphere whose radius is about 0.4 of its atom's shortest bond.", "The values with spin–orbit coupling rest on a further run, with no atom moved and the spins started along c. All the others leave it out.", "Another structure of this formula may hold other molecules, as an isomer does, and then isn't a form of the same compound.", "r²SCAN binds trivalent Yb too weakly, by about 0.6 eV for each Yb atom beyond its usual error, and divalent YbCl₂ by 0.4, in our tests against measurement. It also puts Yb's filled 4f levels too high, which narrows the gap of a compound of divalent Yb or closes it.", "Beside the open 4f shell of trivalent Ce, Eu or Yb, the gap in r²SCAN usually opens at the 4f levels, and was 4 to 8 times too narrow in our tests on five oxides.", "With spin–orbit coupling a gap in r²SCAN is usually too narrow, so it needn't be nearer the real one than the gap without."], "caution": "Some of these results are doubtful; see the notes after them.", "structure": {"cell": {"a": 11.187, "b": 7.054, "c": 6.477, "beta": 108.84}, "sites": [["N", "4c", 0.1513, 0, 0.9656], ["H", "2a", 0, 0.3983, 0], ["H", "4c", 0.0088, 0.0279, 0.6802], ["H", "4c", 0.1248, 0.8628, 0.9671], ["H", "4c", 0.1884, 0.8394, 0.3771], ["H", "4c", 0.2212, 0.0567, 0.0934], ["Yb", "2b", 0, 0.4819, 0.5], ["C", "2a", 0, 0.553, 0], ["C", "4c", 0.0874, 0.1032, 0.7976], ["C", "4c", 0.239, 0.7748, 0.5363], ["O", "4c", 0.0047, 0.6368, 0.8307], ["O", "4c", 0.111, 0.2718, 0.7687], ["O", "4c", 0.1473, 0.3133, 0.3742], ["O", "4c", 0.1758, 0.6655, 0.6162]], "relaxed_in": "r²SCAN", "starting_structure": "a measured one from the Crystallography Open Database"}, "values": {"magnetic_order": "ferromagnetic", "kind_of_order_is_decided_in_this_method": false, "net_moment_μB_per_formula_unit": 1.0, "magnetisation_T": 0.048, "site_moments_μB": {"Yb": 0.94}, "with_spin_orbit": {"sizes_of_spin_moments_μB": {"Yb": 0.86}, "net_spin_moment_μB_per_formula_unit": 0.91}, "without_it_on_the_same_k_points": {"sizes_of_spin_moments_μB": {"Yb": 0.94}, "net_spin_moment_μB_per_formula_unit": 1.0}, "list_of_orders": [{"order": "parallel spins", "energy_meV_per_magnetic_atom": 0}, {"order": "spins opposed in none of the Yb–Yb pairs at 6.48 Å and half at 6.61 Å", "energy_meV_per_magnetic_atom": 0.0}, {"order": "spins opposed in none of the Yb–Yb pairs at 6.48 Å and all at 6.61 Å", "energy_meV_per_magnetic_atom": 0.1}, {"order": "spins opposed in all of the Yb–Yb pairs at 6.48 Å and none at 6.61 Å", "energy_meV_per_magnetic_atom": 0.1}]}, "ground_state": {"method": "r²SCAN", "program": "dft", "energy_above_hull_meV_per_atom": 120}, "notes_on_the_results": {"notes": ["By their coarse meshes of k-points, the list's energies can be several meV off.", "The lowest orders that were compared lie within 1 meV per magnetic atom of each other, so in this method the crystal would order only below about 10 K, if at all, unless other pairs of spins couple more strongly.", "Another structure of this formula, a measured one (COD 1562665) in space group C222_1, lies 7 meV per atom below the crystal.", "The magnetic order is undecided, since the lowest states are too close to rank with confidence. One of them has opposed spins and no net moment, and the values are for another.", "This is the lowest state found from seven collinear starts. The list's distances and energies, per Yb, are from rougher runs with fewer k-points, on the structure relaxed from parallel spins. With the full k-points, and relaxed only where that promised a gain, the best other state lies within 0.1 meV per Yb of it. In the rougher runs, an opposed order at +0.1 meV per Yb has a gap in r²SCAN that is 0.06 eV wider than parallel spins'. The list leaves out further states, from +0.1 up."]}}